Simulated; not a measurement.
{"formula": "Sc6CO2N3", "space_group": "C2/m", "property": "plasma frequency and Fermi velocity", "method": {"name": "r²SCAN", "program": "The DFT code and BoltzTraP2 26.3.1", "known_error": "In our tests on 28 metals, its plasma frequencies missed the measured ones by 13% in the median and were mostly too high, most of all in the magnets Fe and FeSn, at 1.7 and 2.6 times the measured."}, "notes": ["BoltzTraP2 interpolated the bands from 476 irreducible k-points. The sums over the Fermi surface are at 300 K, without spin–orbit coupling. The plasma frequency is Drude's, unscreened. All electrons are taken to have one mean free path λ, which isn't calculated. Correlations that make electrons heavier are left out."], "values": {"plasma_frequency_eV": 3.85, "rms_fermi_velocity_1e5_m_per_s": 6.83, "resistivity_times_mean_free_path_1e-16_ohm_m2": 22.9, "lowest_plasma_frequency_eV": 3.73, "highest_plasma_frequency_eV": 4.06, "resistivity_times_mean_free_path_along_best_axis_1e-16_ohm_m2": 20.5, "resistivity_times_mean_free_path_along_worst_axis_1e-16_ohm_m2": 24.4}, "structure": {"cell": {"a": 5.521, "b": 9.56, "c": 5.522, "beta": 109.49}, "sites": [["Sc", "4i", 0.243, 0, 0.746], ["Sc", "8j", 0.2493, 0.1638, 0.2568], ["C", "2a", 0, 0, 0], ["O", "4g", 0, 0.3337, 0], ["N", "2d", 0, 0.5, 0.5], ["N", "4h", 0, 0.1672, 0.5]], "relaxed_in": "r²SCAN", "starting_structure": "a calculated one from the Alexandria database"}, "ground_state": {"method": "r²SCAN", "program": "dft", "energy_above_hull_meV_per_atom": 0, "magnetic_order": "none"}, "notes_on_the_results": {"notes": ["The plasma frequency is 4.06 eV at 17° from the normal to the bc plane, 3.75 at 17° from c and 3.73 along b, with a root mean square of 3.85. On their own k-mesh, these sums have 0.14 states per eV and atom at the Fermi level.", "The resistivity times λ is 20.5 × 10⁻¹⁶ Ω m² at 15° from the normal to the bc plane, 24.3 at 15° from c and 24.4 along b, with a harmonic mean of 22.9."]}, "run_times": {"this_property": ["r²SCAN single point with band energies, 3 runs (12 atoms, 288 k-points): from 12 s (bands at 165 k-points) to 13 s (bands at 320 k-points) on 16 vCPUs (AMD EPYC), summing to 37 s.", "BoltzTraP2, band interpolation and Boltzmann transport, 2 runs (12 atoms, 3 bands): 4 s (165 irreducible k-points) and 5 s (476 irreducible k-points) on 4 vCPUs (AMD EPYC).", "Together these used 10 vCPU-minutes."]}}